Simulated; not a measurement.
{"formula": "Ba2ZnSnS5", "space_group": "Cmc2_1", "property": "electric field gradients and quadrupole couplings", "method": {"name": "r²SCAN+rVV10", "program": "dft", "known_error": "In our tests on 74 crystals, 83 quadrupole couplings of various elements lay typically 10% from the measured ones, and within 25% four times in five, though small ones can be far off."}, "notes": ["The gradients are for atoms at rest. Vzz is the tensor's principal value of largest size. A coupling is the size of eQVzz/h, for the isotope's tabulated quadrupole moment Q (Stone, IAEA, INDC(NDS)-0833, 2021). A site's number counts its element's sites in the structure's order.", "Spin–orbit coupling is left out, which can move the gradients at and beside Sn. In our tests it moved some heavy elements' by next to nothing, and Bi's in Bi₂Se₃ by over half."], "caution": "Some of these results are doubtful; see the notes after them.", "values": {"sites": {"Ba1": {"Vzz_1e21_V_per_m2": -13.6, "asymmetry": 0.62, "isotope": "137Ba", "quadrupole_coupling_size_MHz": 77.4, "highest_NQR_line_MHz": 41.1}, "Ba2": {"Vzz_1e21_V_per_m2": 5.18, "asymmetry": 0.47, "isotope": "137Ba", "quadrupole_coupling_size_MHz": 29.5, "highest_NQR_line_MHz": 15.3}, "Zn": {"Vzz_1e21_V_per_m2": 6.41, "asymmetry": 0.54, "Vzz_axis": "towards a neighbouring S", "isotope": "67Zn", "quadrupole_coupling_size_MHz": 18.9, "highest_NQR_line_MHz": 5.4}, "Sn": {"Vzz_1e21_V_per_m2": -11.8, "asymmetry": 0.32}, "S1": {"Vzz_1e21_V_per_m2": -8.08, "asymmetry": 0.91, "isotope": "33S", "quadrupole_coupling_size_MHz": 13.6, "highest_NQR_line_MHz": 7.66}, "S2": {"Vzz_1e21_V_per_m2": -11.2, "asymmetry": 0.8, "isotope": "33S", "quadrupole_coupling_size_MHz": 18.8, "highest_NQR_line_MHz": 10.4}, "S3": {"Vzz_1e21_V_per_m2": 6.8, "asymmetry": 0.8, "isotope": "33S", "quadrupole_coupling_size_MHz": 11.4, "highest_NQR_line_MHz": 6.28}, "S4": {"Vzz_1e21_V_per_m2": 14.1, "asymmetry": 0.19, "isotope": "33S", "quadrupole_coupling_size_MHz": 23.7, "highest_NQR_line_MHz": 11.9}, "S5": {"Vzz_1e21_V_per_m2": 7.06, "asymmetry": 0.35, "isotope": "33S", "quadrupole_coupling_size_MHz": 11.9, "highest_NQR_line_MHz": 6.05}}}, "structure": {"cell": {"a": 4.01, "b": 18.021, "c": 12.552}, "sites": [["Ba", "4a", 0, 0.1121, 0], ["Ba", "4a", 0, 0.1271, 0.3843], ["Zn", "4a", 0, 0.4369, 0.2547], ["Sn", "4a", 0, 0.2123, 0.6725], ["S", "4a", 0, 0.07, 0.6557], ["S", "4a", 0, 0.2846, 0.0367], ["S", "4a", 0, 0.305, 0.3137], ["S", "4a", 0, 0.3488, 0.6899], ["S", "4a", 0, 0.5003, 0.4094]], "relaxed_in": "r²SCAN+rVV10", "starting_structure": "a calculated one from the Alexandria database"}, "ground_state": {"method": "r²SCAN+rVV10", "program": "dft", "energy_above_hull_meV_per_atom": 49, "magnetic_order": "none"}, "notes_on_the_results": {"notes": ["Where the asymmetry is near 1, Vzz's sign and axis say little.", "The remaining notes are on the crystal's structure and ground state.", "At its size, the gap in r²SCAN+rVV10 is typically 20 to 40% too narrow, by our tests, and can be under half the real one."]}, "run_times": {"this_property": ["r²SCAN+rVV10 single point with electric field gradients (18 atoms, 80 k-points): 15 s on 16 vCPUs (AMD EPYC)."]}}